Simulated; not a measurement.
{"material": "amorphous Hf₀.₆Sc₀.₄O₁.₈ on Si", "family": "amorphous insulators on silicon, germanium and other cubic channels", "design": {"channel": "Si", "host": "Hf", "guest": "Sc", "share": 0.4, "nitrogen": 0}, "what": "one periodic stack of amorphous Hf₀.₆Sc₀.₄O₁.₈ and Si(001), with two interfaces", "formula": "Hf24Sc16O88Si88", "method": "A stack is periodic, with two abrupt interfaces on Si(001), and has no native oxide, interlayer, hydrogen or fixed charge. The insulator has just enough extra anions to take the electrons of the faces' cut bonds. The insulator was melted and quenched between the faces by the learned potential PET-MAD, with every mass set to 25 u, under restraints that keep the channel whole, its back bonds free of anions, the anions apart and the film unpolarised. Then r²SCAN relaxed it for up to about eight steps at one k-point, with the channel's inner planes held, and lined up the two sides by the potentials at their atoms. The insulator's edges are medians over 6 cells of the glass alone, which PET-MAD quenched and r²SCAN relaxed. They are from PBE0 with 1/ε∞ of exact exchange, in one snapshot of PET-MAD's zero-point and 300 K vibrations. The channel's edges are HSE06's at r²SCAN's lattice, with the valence edge raised as spin–orbit coupling raises r²SCAN's. The code is our DFT code, but for the channel's lattice and spin–orbit shift and the glass's ε∞, which are VASP's.", "check_against_measurements": {"summary": "This method failed its check, against internal photoemission from one group on 12 channels and photoemission from seven groups on silicon. Between channels, a change in the insulator's conduction edge over the channel's valence edge was 0.68 eV off (root mean square), where 0.5 was allowed and predicting no change gives 0.70. A change of insulator was 0.69 eV off for electrons, against 0.64, and 0.87 for holes, against 0.92. Without silica, both were about twice as far off as predicting no change. Against internal photoemission, the conduction edges of insulators other than silica lay 0.5 eV too low on silicon, on average, and 0.5 eV too high on germanium. Barriers for holes were 0.7 eV too high on average, and Al₂O₃'s and HfO₂'s on silicon 0.9 to 2.3 eV too high. Nine of the alloy channels weren't compared, SiGe among them. The channel's gap, which the barrier for electrons subtracts, is unchecked, as are the density, the permittivity and the bonds.", "properties": {}}, "caveats": ["The potential feels no long-range field, and it sets where the ions near the interface end up, and so the interface's dipole. Melting eight pairs again in r²SCAN moved their mean barriers by up to 0.7 eV, and the standard errors leave that out.", "A stack has a gap if r²SCAN gives it over 0.3 eV at its one k-point. The others are averaged in, and the mean is unsound if they are the majority.", "By our own rule, a cell is partly crystallised if its cations' strongest Bragg peak is over half a perfect crystal's. Glassy ones have 0.15 to 0.4 of it, and some lie between.", "The hybrid's gaps of these glasses can miss those of real films by about 2 eV either way. Silica's is 9.9 eV against a measured 8.9 (Afanas'ev and Stesmans, 2000)."], "against_photoemission": "This very pair wasn't compared. In the check's HfO₂ on Si, the insulator's conduction edge over the channel's valence edge is 0.65 eV below the median of 3 series of measurements (whose values span 0.1 eV), and the barrier for holes is 1.12 eV above the median of 6 series of measurements (whose values span 0.6 eV). In the check's Hf₀.₇Si₀.₃O₂ on Si, the insulator's conduction edge over the channel's valence edge is 0.37 eV below the median of 2 series of measurements (whose values span 0.5 eV), and the barrier for holes is 1.20 eV above the median of 2 series of measurements (whose values span 0.6 eV). In the check's Hf₀.₉Si₀.₁O₂ on Si, the insulator's conduction edge over the channel's valence edge is 0.25 eV below one group's measured value, and the barrier for holes is 0.63 eV above one group's measured value. This design may miss by another amount.", "this_stack": {"electron_barrier_ev": 1.472, "hole_barrier_ev": 3.485, "r2scan_gap_at_one_k_point_ev": 1.185}, "mean_of_all_stacks": {"electron_barrier_ev": 1.491, "hole_barrier_ev": 3.466, "percent_with_a_gap": 100.0}, "partly_crystallised": false, "strongest_bragg_peak_of_the_cations": 0.421, "mean_atom_of_the_channel_faces": {"bonds_to_insulator_anions": 2.0, "bonds_to_insulator_cations": 0.0, "bonds_along_the_face": 0.0, "share_with_under_four_bonds": 0.0}, "largest_force_left_ev_angstrom": 0.096, "quench_ps": 13.8, "structure_from_learned_potential": {"lattice_angstrom": [[10.88, 0.0, 0.0], [0.0, 10.88, 0.0], [0.0, 0.0, 29.78]], "sites_fractional": [["Si", 0.0219, 0.0284, 0.4534], ["Si", 0.2182, 0.2424, 0.4627], ["Si", 0.9664, 0.4893, 0.4532], ["Si", 0.2662, 0.7411, 0.4672], ["Si", 0.4553, 0.9678, 0.4606], ["Si", 0.7726, 0.2715, 0.4541], ["Si", 0.526, 0.5256, 0.4617], ["Si", 0.729, 0.7429, 0.4561], ["Si", 0.1196, 0.3798, 0.4123], ["Si", 0.3621, 0.1257, 0.4166], ["Si", 0.1294, 0.8666, 0.4169], ["Si", 0.3793, 0.6238, 0.414], ["Si", 0.6212, 0.3771, 0.4135], ["Si", 0.8779, 0.1295, 0.4082], ["Si", 0.6108, 0.8784, 0.4129], ["Si", 0.865, 0.6318, 0.4085], ["Si", 0.0022, 0.2544, 0.3639], ["Si", 0.2479, 0.9964, 0.3676], ["Si", 0.0017, 0.753, 0.3668], ["Si", 0.2516, 0.5003, 0.3673], ["Si", 0.495, 0.2469, 0.3688], ["Si", 0.7467, 0.9989, 0.3669], ["Si", 0.4976, 0.7488, 0.3655], ["Si", 0.7445, 0.4987, 0.3649], ["Si", 0.125, 0.125, 0.3197], ["Si", 0.375, 0.375, 0.3197], ["Si", 0.125, 0.625, 0.3197], ["Si", 0.375, 0.875, 0.3197], ["Si", 0.625, 0.125, 0.3197], ["Si", 0.875, 0.375, 0.3197], ["Si", 0.625, 0.625, 0.3197], ["Si", 0.875, 0.875, 0.3197], ["Si", 0.0, 0.0, 0.274], ["Si", 0.25, 0.25, 0.274], ["Si", 0.0, 0.5, 0.274], ["Si", 0.25, 0.75, 0.274], ["Si", 0.5, 0.0, 0.274], ["Si", 0.75, 0.25, 0.274], ["Si", 0.5, 0.5, 0.274], ["Si", 0.75, 0.75, 0.274], ["Si", 0.125, 0.375, 0.2283], ["Si", 0.375, 0.125, 0.2283], ["Si", 0.125, 0.875, 0.2283], ["Si", 0.375, 0.625, 0.2283], ["Si", 0.625, 0.375, 0.2283], ["Si", 0.875, 0.125, 0.2283], ["Si", 0.625, 0.875, 0.2283], ["Si", 0.875, 0.625, 0.2283], ["Si", 0.0, 0.25, 0.1827], ["Si", 0.25, 0.0, 0.1827], ["Si", 0.0, 0.75, 0.1827], ["Si", 0.25, 0.5, 0.1827], ["Si", 0.5, 0.25, 0.1827], ["Si", 0.75, 0.0, 0.1827], ["Si", 0.5, 0.75, 0.1827], ["Si", 0.75, 0.5, 0.1827], ["Si", 0.125, 0.125, 0.137], ["Si", 0.375, 0.375, 0.137], ["Si", 0.125, 0.625, 0.137], ["Si", 0.375, 0.875, 0.137], ["Si", 0.625, 0.125, 0.137], ["Si", 0.875, 0.375, 0.137], ["Si", 0.625, 0.625, 0.137], ["Si", 0.875, 0.875, 0.137], ["Si", 0.0004, 0.9951, 0.0898], ["Si", 0.2527, 0.2519, 0.091], ["Si", 0.0042, 0.4938, 0.0906], ["Si", 0.2538, 0.7476, 0.0904], ["Si", 0.5035, 0.9947, 0.0912], ["Si", 0.7613, 0.2426, 0.0917], ["Si", 0.5018, 0.4939, 0.0913], ["Si", 0.7546, 0.7513, 0.0903], ["Si", 0.1281, 0.3699, 0.0418], ["Si", 0.3812, 0.1252, 0.0481], ["Si", 0.1282, 0.8714, 0.0442], ["Si", 0.377, 0.6177, 0.0445], ["Si", 0.6373, 0.3685, 0.0491], ["Si", 0.8819, 0.1207, 0.041], ["Si", 0.6282, 0.8733, 0.0426], ["Si", 0.8838, 0.6236, 0.0465], ["Si", 0.0406, 0.2121, 0.9953], ["Si", 0.2494, 0.0105, 0.0027], ["Si", 0.0175, 0.7309, 0.9978], ["Si", 0.226, 0.5231, 0.9974], ["Si", 0.5216, 0.238, 0.0043], ["Si", 0.7235, 0.0279, 0.9964], ["Si", 0.5345, 0.7098, 0.0018], ["Si", 0.7468, 0.5068, 0.0038], ["Sc", 0.2396, 0.5843, 0.6501], ["O", 0.4348, 0.9933, 0.8002], ["Hf", 0.7399, 0.4231, 0.6387], ["O", 0.122, 0.6285, 0.9792], ["O", 0.7649, 0.9889, 0.9446], ["O", 0.602, 0.4075, 0.6846], ["O", 0.8179, 0.9781, 0.7294], ["O", 0.7885, 0.1297, 0.6529], ["O", 0.0789, 0.8383, 0.5512], ["Hf", 0.6458, 0.0996, 0.8956], ["O", 0.0375, 0.9697, 0.8845], ["O", 0.376, 0.2268, 0.7822], ["O", 0.1024, 0.4624, 0.6772], ["Hf", 0.3955, 0.8507, 0.9117], ["O", 0.9006, 0.8967, 0.6224], ["O", 0.1188, 0.1312, 0.4744], ["Hf", 0.1738, 0.5978, 0.8942], ["Sc", 0.4548, 0.3642, 0.6447], ["Hf", 0.6572, 0.8957, 0.7136], ["O", 0.2641, 0.4807, 0.9463], ["O", 0.5595, 0.9199, 0.6467], ["Hf", 0.2061, 0.8446, 0.6018], ["O", 0.9935, 0.1224, 0.7005], ["O", 0.3523, 0.742, 0.6216], ["O", 0.0969, 0.6822, 0.8337], ["O", 0.2345, 0.6587, 0.5135], ["Sc", 0.1013, 0.7236, 0.7613], ["O", 0.9957, 0.5625, 0.4986], ["O", 0.7258, 0.2202, 0.5024], ["Hf", 0.3883, 0.1252, 0.8451], ["O", 0.8668, 0.7814, 0.8477], ["O", 0.6917, 0.8595, 0.7818], ["O", 0.2591, 0.3182, 0.5069], ["O", 0.2999, 0.4981, 0.8645], ["Hf", 0.8154, 0.1705, 0.7226], ["O", 0.6425, 0.0591, 0.5801], ["O", 0.3338, 0.371, 0.6946], ["Sc", 0.1164, 0.1462, 0.8843], ["O", 0.0345, 0.8992, 0.7801], ["O", 0.1142, 0.2814, 0.7636], ["Hf", 0.6626, 0.3339, 0.8298], ["O", 0.148, 0.1097, 0.98], ["O", 0.1213, 0.4787, 0.5787], ["O", 0.4727, 0.878, 0.7286], ["Sc", 0.3029, 0.4724, 0.5395], ["Sc", 0.601, 0.1067, 0.6444], ["O", 0.8107, 0.4474, 0.96], ["O", 0.8732, 0.7028, 0.5728], ["O", 0.5448, 0.9438, 0.8817], ["O", 0.7703, 0.5552, 0.735], ["O", 0.4658, 0.4919, 0.5095], ["Sc", 0.4336, 0.0733, 0.7422], ["Hf", 0.5452, 0.7285, 0.6357], ["Hf", 0.854, 0.9416, 0.7979], ["Hf", 0.7563, 0.1972, 0.5656], ["O", 0.5574, 0.4326, 0.7869], ["Sc", 0.5014, 0.9515, 0.5664], ["O", 0.8631, 0.3381, 0.5929], ["O", 0.3551, 0.4719, 0.6057], ["O", 0.9994, 0.252, 0.9448], ["Hf", 0.281, 0.3662, 0.7558], ["O", 0.9028, 0.0815, 0.5704], ["O", 0.2605, 0.8054, 0.7847], ["Hf", 0.8864, 0.8904, 0.9024], ["O", 0.7089, 0.7529, 0.6749], ["O", 0.5747, 0.7782, 0.5696], ["O", 0.9707, 0.6945, 0.7105], ["Hf", 0.0288, 0.3843, 0.6227], ["O", 0.5301, 0.4246, 0.8717], ["O", 0.629, 0.2919, 0.6081], ["O", 0.9972, 0.5093, 0.7794], ["O", 0.2278, 0.7688, 0.9003], ["Hf", 0.5973, 0.5358, 0.7349], ["Hf", 0.9398, 0.5112, 0.7148], ["Hf", 0.8906, 0.3687, 0.9069], ["O", 0.2976, 0.9883, 0.8782], ["O", 0.8234, 0.4408, 0.8438], ["Sc", 0.951, 0.3196, 0.8006], ["O", 0.2582, 0.0811, 0.7127], ["Sc", 0.1735, 0.8826, 0.8422], ["O", 0.6509, 0.5741, 0.6098], ["O", 0.7717, 0.7979, 0.5055], ["O", 0.9389, 0.9689, 0.492], ["Sc", 0.9287, 0.6023, 0.8372], ["O", 0.6406, 0.6255, 0.4787], ["O", 0.5293, 0.6744, 0.7783], ["O", 0.5101, 0.0185, 0.5067], ["O", 0.486, 0.7441, 0.9532], ["O", 0.9276, 0.1223, 0.7832], ["O", 0.362, 0.8556, 0.4797], ["O", 0.872, 0.3785, 0.4676], ["O", 0.7747, 0.2898, 0.7745], ["Sc", 0.0536, 0.6411, 0.5521], ["O", 0.2668, 0.2499, 0.8789], ["Sc", 0.6984, 0.6596, 0.549], ["O", 0.1308, 0.966, 0.6434], ["Hf", 0.3903, 0.3611, 0.9095], ["O", 0.2202, 0.6821, 0.7081], ["O", 0.0007, 0.5264, 0.894], ["Hf", 0.1037, 0.0888, 0.7578], ["O", 0.5908, 0.1649, 0.8321], ["O", 0.1082, 0.2106, 0.6242], ["O", 0.3341, 0.942, 0.9672], ["O", 0.4487, 0.7294, 0.8585], ["O", 0.476, 0.6275, 0.6898], ["Hf", 0.9596, 0.0642, 0.6366], ["Hf", 0.373, 0.7211, 0.7416], ["O", 0.3285, 0.5376, 0.7731], ["Sc", 0.8989, 0.725, 0.6475], ["O", 0.4502, 0.3332, 0.9722], ["Hf", 0.901, 0.8908, 0.5493], ["O", 0.6411, 0.6078, 0.9917], ["O", 0.4766, 0.1844, 0.9032], ["O", 0.4269, 0.1784, 0.6466], ["O", 0.7422, 0.2611, 0.8926], ["O", 0.0004, 0.2697, 0.8604], ["O", 0.6194, 0.1347, 0.9787], ["O", 0.8637, 0.3431, 0.6889], ["O", 0.6128, 0.0934, 0.7152], ["O", 0.1761, 0.0797, 0.8191], ["Hf", 0.2558, 0.1095, 0.6445], ["O", 0.8941, 0.5359, 0.643], ["Sc", 0.5368, 0.8484, 0.8192], ["Sc", 0.4481, 0.5588, 0.8296], ["O", 0.1062, 0.6954, 0.6217], ["O", 0.9488, 0.7873, 0.9538], ["O", 0.7905, 0.0087, 0.8577], ["O", 0.326, 0.9948, 0.5944]]}, "structure_after_r2scan": {"lattice_angstrom": [[10.88, 0.0, 0.0], [0.0, 10.88, 0.0], [0.0, 0.0, 29.78]], "sites_fractional": [["Si", 0.0236, 0.0287, 0.4526], ["Si", 0.2186, 0.2418, 0.4609], ["Si", 0.9662, 0.4894, 0.4516], ["Si", 0.2681, 0.7438, 0.4655], ["Si", 0.4577, 0.9682, 0.4587], ["Si", 0.774, 0.2724, 0.4533], ["Si", 0.5256, 0.5252, 0.4603], ["Si", 0.7287, 0.7413, 0.4542], ["Si", 0.1199, 0.3798, 0.4118], ["Si", 0.3629, 0.1257, 0.416], ["Si", 0.1294, 0.8665, 0.4168], ["Si", 0.3795, 0.6237, 0.4134], ["Si", 0.6213, 0.3758, 0.4134], ["Si", 0.8784, 0.129, 0.4082], ["Si", 0.6117, 0.8784, 0.4121], ["Si", 0.8656, 0.6318, 0.4074], ["Si", 0.0018, 0.2543, 0.3636], ["Si", 0.248, 0.9961, 0.3673], ["Si", 0.0024, 0.7534, 0.3662], ["Si", 0.2515, 0.4999, 0.3667], ["Si", 0.4953, 0.2464, 0.3682], ["Si", 0.7475, 0.9993, 0.3664], ["Si", 0.4979, 0.7487, 0.3648], ["Si", 0.7439, 0.4983, 0.3645], ["Si", 0.125, 0.125, 0.3197], ["Si", 0.375, 0.375, 0.3197], ["Si", 0.125, 0.625, 0.3197], ["Si", 0.375, 0.875, 0.3197], ["Si", 0.625, 0.125, 0.3197], ["Si", 0.875, 0.375, 0.3197], ["Si", 0.625, 0.625, 0.3197], ["Si", 0.875, 0.875, 0.3197], ["Si", 0.0, 0.0, 0.274], ["Si", 0.25, 0.25, 0.274], ["Si", 0.0, 0.5, 0.274], ["Si", 0.25, 0.75, 0.274], ["Si", 0.5, 0.0, 0.274], ["Si", 0.75, 0.25, 0.274], ["Si", 0.5, 0.5, 0.274], ["Si", 0.75, 0.75, 0.274], ["Si", 0.125, 0.375, 0.2283], ["Si", 0.375, 0.125, 0.2283], ["Si", 0.125, 0.875, 0.2283], ["Si", 0.375, 0.625, 0.2283], ["Si", 0.625, 0.375, 0.2283], ["Si", 0.875, 0.125, 0.2283], ["Si", 0.625, 0.875, 0.2283], ["Si", 0.875, 0.625, 0.2283], ["Si", 0.0, 0.25, 0.1827], ["Si", 0.25, 0.0, 0.1827], ["Si", 0.0, 0.75, 0.1827], ["Si", 0.25, 0.5, 0.1827], ["Si", 0.5, 0.25, 0.1827], ["Si", 0.75, 0.0, 0.1827], ["Si", 0.5, 0.75, 0.1827], ["Si", 0.75, 0.5, 0.1827], ["Si", 0.125, 0.125, 0.137], ["Si", 0.375, 0.375, 0.137], ["Si", 0.125, 0.625, 0.137], ["Si", 0.375, 0.875, 0.137], ["Si", 0.625, 0.125, 0.137], ["Si", 0.875, 0.375, 0.137], ["Si", 0.625, 0.625, 0.137], ["Si", 0.875, 0.875, 0.137], ["Si", 0.9993, 0.9958, 0.0897], ["Si", 0.2516, 0.2532, 0.0911], ["Si", 0.0021, 0.4964, 0.0905], ["Si", 0.2525, 0.7487, 0.0902], ["Si", 0.502, 0.9966, 0.0911], ["Si", 0.7592, 0.2451, 0.0914], ["Si", 0.5008, 0.4948, 0.0913], ["Si", 0.7533, 0.7526, 0.0899], ["Si", 0.1256, 0.372, 0.042], ["Si", 0.3797, 0.1277, 0.0479], ["Si", 0.1273, 0.8732, 0.0436], ["Si", 0.3758, 0.6185, 0.0444], ["Si", 0.6362, 0.372, 0.0484], ["Si", 0.8794, 0.1223, 0.0408], ["Si", 0.6252, 0.875, 0.0421], ["Si", 0.8821, 0.6256, 0.0455], ["Si", 0.0366, 0.2159, 0.9956], ["Si", 0.2465, 0.0152, 0.0028], ["Si", 0.0169, 0.7336, 0.9972], ["Si", 0.2243, 0.5242, 0.9976], ["Si", 0.5197, 0.2411, 0.0043], ["Si", 0.7208, 0.0301, 0.9964], ["Si", 0.5306, 0.7121, 0.0014], ["Si", 0.7435, 0.5113, 0.0027], ["Sc", 0.2404, 0.5841, 0.6498], ["O", 0.4355, 0.9969, 0.7985], ["Hf", 0.738, 0.4238, 0.6383], ["O", 0.1224, 0.6317, 0.978], ["O", 0.7628, 0.9917, 0.9443], ["O", 0.5996, 0.4097, 0.684], ["O", 0.8155, 0.9794, 0.7284], ["O", 0.7851, 0.1307, 0.6512], ["O", 0.0767, 0.8396, 0.5501], ["Hf", 0.6436, 0.1043, 0.8959], ["O", 0.0323, 0.9731, 0.8824], ["O", 0.3727, 0.2302, 0.7801], ["O", 0.1008, 0.4621, 0.675], ["Hf", 0.3909, 0.856, 0.9116], ["O", 0.8985, 0.896, 0.6213], ["O", 0.1195, 0.1313, 0.4741], ["Hf", 0.1714, 0.601, 0.8955], ["Sc", 0.4533, 0.366, 0.6435], ["Hf", 0.6551, 0.8975, 0.7128], ["O", 0.2621, 0.4815, 0.9463], ["O", 0.5585, 0.9209, 0.6452], ["Hf", 0.205, 0.8441, 0.5998], ["O", 0.9891, 0.1214, 0.6993], ["O", 0.3528, 0.7426, 0.6197], ["O", 0.0947, 0.6859, 0.8333], ["O", 0.2345, 0.6616, 0.5119], ["Sc", 0.0996, 0.7229, 0.7605], ["O", 0.9955, 0.5656, 0.4965], ["O", 0.7254, 0.2223, 0.5018], ["Hf", 0.3876, 0.1285, 0.8438], ["O", 0.863, 0.7833, 0.8475], ["O", 0.6891, 0.8625, 0.7807], ["O", 0.261, 0.3195, 0.5048], ["O", 0.2975, 0.5047, 0.8648], ["Hf", 0.8112, 0.172, 0.7213], ["O", 0.6373, 0.0618, 0.5791], ["O", 0.3339, 0.3834, 0.6942], ["Sc", 0.1156, 0.1475, 0.8818], ["O", 0.0305, 0.8996, 0.779], ["O", 0.1104, 0.2842, 0.7618], ["Hf", 0.6601, 0.3369, 0.8292], ["O", 0.1441, 0.1138, 0.9804], ["O", 0.1182, 0.4771, 0.5758], ["O", 0.4683, 0.883, 0.7259], ["Sc", 0.3023, 0.4734, 0.5374], ["Sc", 0.5967, 0.1077, 0.6432], ["O", 0.8044, 0.4517, 0.9581], ["O", 0.872, 0.7025, 0.5719], ["O", 0.5398, 0.9498, 0.8815], ["O", 0.7688, 0.5555, 0.7318], ["O", 0.4669, 0.4936, 0.5088], ["Sc", 0.4302, 0.0763, 0.7402], ["Hf", 0.5444, 0.7305, 0.634], ["Hf", 0.8515, 0.9448, 0.7973], ["Hf", 0.7533, 0.1982, 0.5649], ["O", 0.5562, 0.4374, 0.7861], ["Sc", 0.4998, 0.9517, 0.5637], ["O", 0.8601, 0.3382, 0.5921], ["O", 0.3523, 0.4724, 0.6045], ["O", 0.9945, 0.2575, 0.9452], ["Hf", 0.2777, 0.371, 0.7547], ["O", 0.8986, 0.0813, 0.5693], ["O", 0.2573, 0.8089, 0.7834], ["Hf", 0.883, 0.8934, 0.9019], ["O", 0.7077, 0.7548, 0.6737], ["O", 0.5777, 0.7801, 0.5683], ["O", 0.9712, 0.6943, 0.7086], ["Hf", 0.0272, 0.3851, 0.6203], ["O", 0.5271, 0.4279, 0.8707], ["O", 0.6258, 0.2934, 0.6079], ["O", 0.9957, 0.5136, 0.7782], ["O", 0.2253, 0.7728, 0.899], ["Hf", 0.5956, 0.5392, 0.7338], ["Hf", 0.94, 0.5116, 0.7134], ["Hf", 0.8883, 0.3712, 0.9065], ["O", 0.2943, 0.991, 0.8756], ["O", 0.8219, 0.4432, 0.8425], ["Sc", 0.9478, 0.3218, 0.7999], ["O", 0.2531, 0.0808, 0.711], ["Sc", 0.1691, 0.8827, 0.841], ["O", 0.6501, 0.5746, 0.6086], ["O", 0.7723, 0.7956, 0.5038], ["O", 0.9383, 0.9699, 0.491], ["Sc", 0.9274, 0.6049, 0.8371], ["O", 0.641, 0.6246, 0.4769], ["O", 0.5263, 0.6786, 0.7772], ["O", 0.5144, 0.02, 0.5046], ["O", 0.4745, 0.7454, 0.9535], ["O", 0.9243, 0.1244, 0.7821], ["O", 0.3649, 0.8567, 0.479], ["O", 0.8728, 0.3793, 0.4675], ["O", 0.7708, 0.2908, 0.7738], ["Sc", 0.0534, 0.6419, 0.5499], ["O", 0.2653, 0.2538, 0.8764], ["Sc", 0.6982, 0.6587, 0.5474], ["O", 0.1285, 0.9649, 0.6414], ["Hf", 0.3881, 0.3638, 0.9089], ["O", 0.2198, 0.6829, 0.7073], ["O", 0.9997, 0.5278, 0.8933], ["Hf", 0.1001, 0.0918, 0.7561], ["O", 0.5874, 0.1689, 0.8315], ["O", 0.1043, 0.2102, 0.623], ["O", 0.3291, 0.9518, 0.9651], ["O", 0.4478, 0.7342, 0.8578], ["O", 0.4743, 0.6313, 0.6886], ["Hf", 0.9563, 0.0638, 0.6353], ["Hf", 0.372, 0.7269, 0.7406], ["O", 0.3241, 0.541, 0.7732], ["Sc", 0.8957, 0.7246, 0.646], ["O", 0.4496, 0.3347, 0.9711], ["Hf", 0.8987, 0.8914, 0.5476], ["O", 0.6395, 0.6135, 0.9892], ["O", 0.4738, 0.1884, 0.9019], ["O", 0.4219, 0.1803, 0.6476], ["O", 0.7404, 0.2636, 0.8915], ["O", 0.9978, 0.2711, 0.8592], ["O", 0.617, 0.1371, 0.9781], ["O", 0.8615, 0.3435, 0.6883], ["O", 0.6113, 0.0951, 0.714], ["O", 0.173, 0.0826, 0.8172], ["Hf", 0.2521, 0.1085, 0.6426], ["O", 0.8933, 0.5354, 0.6415], ["Sc", 0.5378, 0.8539, 0.82], ["Sc", 0.4451, 0.5628, 0.8292], ["O", 0.1079, 0.6939, 0.62], ["O", 0.9502, 0.7898, 0.9524], ["O", 0.7844, 0.0105, 0.8568], ["O", 0.3247, 0.995, 0.593]]}, "definitions": "The barrier for holes is the channel's valence edge less the insulator's, and that for electrons is the insulator's conduction edge less the channel's. By our own rule, the glass's valence edge passes over one filled level for every 20 anions, which in oxides usually puts it 0.2 to 0.7 eV under the highest, and with nitrogen can put it further. Its conduction edge passes over up to as many empty levels that are spread over fewer than ten atoms.", "run_times": ["r²SCAN and HSE06 on the channel's crystal in our DFT code (8 atoms): 26 s on 16 vCPUs (Intel Xeon).", "melt, quench and vibrations of the glass with PET-MAD, 6 runs (98 atoms): 1,134 to 1,281 s each on 4 vCPUs (Intel Xeon).", "r²SCAN relaxation of the glass in our DFT code, 6 runs (98 atoms): 154 to 332 s each on 16 vCPUs (AMD EPYC, Intel Xeon).", "levels of the glass in our DFT code, once with HSE06 and twice with dielectric-dependent PBE0, 6 runs (98 atoms): 350 to 711 s each on 16 vCPUs (AMD EPYC, Intel Xeon).", "melt and quench of the insulator on the channel with PET-MAD, 10 runs (216 atoms): 614 to 1,482 s each on 16 vCPUs (AMD EPYC, Intel Xeon).", "r²SCAN relaxation of the stack in our DFT code, 10 runs (216 atoms): 153 to 453 s each on 16 vCPUs (AMD EPYC, Intel Xeon)."]}